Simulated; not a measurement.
{"formula": "LiFe(SO4)F", "space_group": "P-1", "property": "phonon spectrum", "method": {"name": "harmonic phonons by finite displacements in r²SCAN+U", "program": "The DFT code for the forces and phonopy 4.13 for the interpolation, with our own scripts for the force constants and sums", "known_error": "In our tests of r²SCAN on magnetic insulators, mostly with a U, the highest optical frequency at Γ, without any longitudinal shift, was typically 1% from the measured one and at worst 35% (17 crystals), and the entropy, which lacks the spins' part, up to 22% too low (4)."}, "notes": ["The force constants are from frozen waves at 8 distinct wavevectors, on a superlattice that is at least 10 Å across.", "The LO–TO splitting is from Born charges and ε∞ found by perturbation theory with PBEsol+U, on the crystal as relaxed in PBEsol+U, with a U of 3.5 eV on Fe, so the longitudinal modes and the highest frequency are less sure than the rest.", "The optical frequencies at Γ are without the shift of the longitudinal modes.", "The sums over the modes are given whether or not the crystal survives to each temperature, and leave out anharmonicity, thermal expansion and the spins' part.", "An instability between the calculated wavevectors could be missed, as could a weak one to a uniform strain.", "The Debye temperature is that of a Debye spectrum with the same mean frequency, and can lie far from the usual one, which rests on the sound waves.", "The dispersion's lines are in the reciprocal axes of the conventional cell, and run from Γ up to the wave that doubles the primitive cell. A point with * is interpolated, which is least sure for the lowest branches, and can make a real mode imaginary. At ζ = 0 the longitudinal modes have their shift for that direction.", "Wavevectors q are in the reciprocal axes of the conventional cell.", "The remaining notes are on the crystal's structure and ground state.", "In our tests on oxides, the gap in r²SCAN with a U missed measured ones by 0.5 eV on average, and was about as often too wide as too narrow.", "r²SCAN+U can choose the wrong magnetic order, or give one to a crystal that really has none."], "structure": {"cell": {"a": 5.164, "b": 5.507, "c": 7.243, "alpha": 105.97, "beta": 106.98, "gamma": 99.2}, "sites": [["Li", "2i", 0.2816, 0.6418, 0.3021], ["Fe", "1a", 0, 0, 0], ["Fe", "1b", 0, 0, 0.5], ["S", "2i", 0.3202, 0.6411, 0.7486], ["O", "2i", 0.0815, 0.6437, 0.8236], ["O", "2i", 0.2898, 0.7794, 0.597], ["O", "2i", 0.3195, 0.3659, 0.6451], ["O", "2i", 0.4124, 0.2381, 0.0802], ["F", "2i", 0.1205, 0.9054, 0.2528]], "relaxed_in": "r²SCAN+U (U = 2.5 eV on Fe)", "starting_structure": "a calculated one from the Materials Project"}, "values": {"has_imaginary_modes": false, "highest_frequency_cm-1": 1245, "optical_frequencies_at_gamma_cm-1": [77, 80, 118, 130, 141, 147, 156, 159, 188, 195, 197, 211, 212, 217, 236, 246, 254, 277, 282, 292, 335, 343, 370, 396, 445, 445, 459, 466, 482, 497, 505, 608, 615, 615, 629, 635, 639, 987, 988, 1049, 1078, 1092, 1094, 1158, 1186], "highest_longitudinal_frequency_at_gamma_cm-1": 1245, "frequencies_at_zone_boundary_cm-1": {"q = (0, 0, 1/2)": [45, 72, 73, 88, 93, 100, 102, 126, 147, 148, 169, 178, 194, 196, 207, 221, 223, 243, 255, 256, 292, 303, 314, 324, 349, 358, 430, 447, 452, 459, 468, 483, 502, 506, 610, 615, 625, 631, 632, 642, 987, 991, 1047, 1084, 1098, 1112, 1198, 1206], "q = (0, 1/2, 0)": [47, 67, 92, 93, 118, 126, 132, 143, 145, 167, 173, 179, 187, 188, 201, 206, 224, 242, 248, 250, 268, 294, 296, 337, 346, 382, 403, 437, 447, 453, 474, 492, 509, 515, 602, 623, 623, 630, 631, 644, 987, 987, 1069, 1087, 1090, 1148, 1172, 1193], "q = (1/2, 0, 1/2)": [55, 83, 99, 105, 109, 125, 131, 150, 151, 155, 171, 181, 191, 195, 206, 214, 230, 236, 238, 244, 281, 294, 298, 337, 341, 358, 416, 444, 450, 456, 479, 487, 516, 520, 604, 615, 618, 624, 647, 648, 987, 991, 1062, 1070, 1081, 1123, 1190, 1216], "q = (0, 1/2, 1/2)": [56, 77, 100, 107, 117, 122, 139, 139, 143, 148, 157, 161, 186, 194, 195, 216, 223, 239, 244, 266, 286, 294, 305, 314, 351, 371, 418, 433, 445, 448, 477, 489, 503, 540, 613, 617, 619, 629, 631, 642, 986, 989, 1069, 1082, 1086, 1144, 1178, 1186], "q = (1/2, 0, 0)": [63, 72, 90, 103, 111, 119, 130, 148, 154, 166, 172, 183, 196, 202, 209, 210, 217, 237, 251, 260, 264, 264, 293, 320, 358, 378, 410, 439, 453, 456, 476, 488, 511, 513, 607, 617, 620, 624, 645, 648, 988, 991, 1061, 1072, 1088, 1110, 1177, 1243], "q = (1/2, 1/2, 1/2)": [68, 80, 95, 106, 120, 137, 145, 146, 155, 159, 167, 173, 173, 183, 214, 220, 237, 239, 248, 250, 264, 275, 322, 324, 334, 367, 423, 426, 452, 457, 471, 479, 515, 523, 604, 617, 623, 624, 641, 642, 988, 988, 1072, 1096, 1102, 1107, 1178, 1207], "q = (1/2, 1/2, 0)": [82, 88, 100, 108, 109, 130, 133, 134, 152, 163, 174, 183, 195, 196, 199, 204, 226, 237, 254, 256, 265, 266, 297, 321, 349, 377, 407, 443, 449, 461, 475, 477, 513, 516, 610, 612, 621, 626, 642, 644, 986, 990, 1083, 1090, 1094, 1102, 1190, 1204]}, "dispersion_cm-1": {"(ζ, 0, 0)": {"ζ = 0": [0, 0, 0, 77, 80, 118, 130, 141, 147, 156, 161, 193, 195, 197, 212, 215, 217, 236, 253, 257, 278, 285, 292, 343, 370, 374, 396, 445, 450, 460, 466, 484, 497, 528, 609, 615, 622, 629, 639, 642, 988, 991, 1049, 1079, 1094, 1094, 1186, 1241], "ζ = 1/4*": [33, 54, 84, 89, 95, 121, 125, 138, 148, 161, 176, 183, 192, 202, 209, 217, 218, 236, 252, 254, 261, 277, 296, 335, 366, 374, 405, 443, 449, 459, 472, 485, 501, 522, 606, 617, 619, 629, 642, 646, 989, 990, 1052, 1078, 1089, 1106, 1180, 1242], "ζ = 1/2": [63, 72, 90, 103, 111, 119, 130, 148, 154, 166, 172, 183, 196, 202, 209, 210, 217, 237, 251, 260, 264, 264, 293, 320, 358, 378, 410, 439, 453, 456, 476, 488, 511, 513, 607, 617, 620, 624, 645, 648, 988, 991, 1061, 1072, 1088, 1110, 1177, 1243]}, "(0, ζ, 0)": {"ζ = 0": [0, 0, 0, 80, 80, 118, 130, 141, 148, 156, 160, 191, 197, 211, 212, 214, 217, 240, 253, 257, 282, 292, 295, 343, 343, 387, 396, 445, 445, 459, 466, 488, 497, 520, 608, 615, 624, 629, 636, 639, 988, 988, 1049, 1089, 1094, 1135, 1186, 1194], "ζ = 1/4*": [38, 43, 82, 92, 103, 115, 120, 128, 139, 162, 172, 179, 193, 202, 205, 214, 229, 244, 249, 256, 277, 288, 296, 343, 344, 384, 400, 439, 450, 454, 470, 490, 502, 519, 605, 619, 624, 630, 632, 642, 987, 988, 1059, 1087, 1093, 1141, 1180, 1194], "ζ = 1/2": [47, 67, 92, 93, 118, 126, 132, 143, 145, 167, 173, 179, 187, 188, 201, 206, 224, 242, 248, 250, 268, 294, 296, 337, 346, 382, 403, 437, 447, 453, 474, 492, 509, 515, 602, 623, 623, 630, 631, 644, 987, 987, 1069, 1087, 1090, 1148, 1172, 1193]}, "(0, 0, ζ)": {"ζ = 0": [0, 0, 0, 80, 81, 118, 130, 141, 149, 156, 159, 188, 197, 202, 212, 217, 220, 236, 253, 254, 278, 292, 321, 336, 343, 372, 396, 445, 458, 466, 476, 485, 497, 512, 611, 615, 626, 629, 635, 639, 988, 989, 1049, 1082, 1094, 1113, 1186, 1214], "ζ = 1/4*": [36, 46, 62, 64, 88, 116, 124, 131, 135, 155, 172, 183, 194, 202, 207, 218, 222, 238, 253, 260, 280, 298, 322, 327, 347, 363, 412, 446, 455, 467, 470, 484, 499, 509, 610, 615, 626, 630, 634, 641, 987, 990, 1048, 1083, 1096, 1113, 1191, 1211], "ζ = 1/2": [45, 72, 73, 88, 93, 100, 102, 126, 147, 148, 169, 178, 194, 196, 207, 221, 223, 243, 255, 256, 292, 303, 314, 324, 349, 358, 430, 447, 452, 459, 468, 483, 502, 506, 610, 615, 625, 631, 632, 642, 987, 991, 1047, 1084, 1098, 1112, 1198, 1206]}}, "density_of_states": {"bin_width_cm-1": 100, "percent_of_modes": [7, 22, 17, 7, 13, 4, 12, 0, 0, 4, 6, 5, 1]}, "mean_frequency_cm-1": 445, "mean_frequency_by_element_cm-1": {"Li": 356, "Fe": 202, "S": 685, "O": 509, "F": 284}, "debye_temperature_of_the_mean_frequency_K": 854, "widest_gap_cm-1": 336, "branch_groups": [{"branches": 34, "range_cm-1": [0, 555], "kinetic_energy_percent": {"O": 41, "F": 18, "Fe": 18, "Li": 17}}, {"branches": 6, "range_cm-1": [601, 649], "kinetic_energy_percent": {"O": 77, "S": 20}}, {"branches": 2, "range_cm-1": [985, 993], "kinetic_energy_percent": {"O": 97}}, {"branches": 6, "range_cm-1": [1047, 1245], "kinetic_energy_percent": {"O": 56, "S": 43}}], "zero_point_energy_meV_per_atom": 82.8, "vibrational_free_energy_meV_per_atom": {"50 K": 83, "100 K": 81, "200 K": 72, "298 K": 56, "600 K": -25, "1000 K": -186}, "vibrational_entropy_J_per_K_mol_atoms": {"50 K": 1.4, "100 K": 4.9, "200 K": 12.3, "298 K": 18.6, "600 K": 32.4, "1000 K": 44.2}, "isochoric_heat_capacity_J_per_K_mol_atoms": {"50 K": 3.0, "100 K": 7.7, "200 K": 13.8, "298 K": 17.3, "600 K": 22.0, "1000 K": 23.7}, "isochoric_specific_heat_at_298_K_J_per_g_K": 0.778, "mean_on_site_force_constant_N_per_m": {"Li": 59, "Fe": 174, "S": 1233, "O": 361, "F": 111}, "rms_displacement_along_one_axis_at_298_K_Å": {"Li": 0.143, "Fe": 0.1, "S": 0.096, "O": 0.125, "F": 0.118}, "rms_displacement_along_one_axis_at_0_K_Å": {"Li": 0.091, "Fe": 0.045, "S": 0.043, "O": 0.064, "F": 0.064}, "rms_displacement_by_axis_at_298_K_Å": {"Li": {"a": 0.114, "b": 0.134, "c": 0.166}, "Fe": {"a": 0.096, "b": 0.099, "c": 0.095}, "S": {"a": 0.079, "b": 0.098, "c": 0.104}, "O": {"a": 0.109, "b": 0.128, "c": 0.132}, "F": {"a": 0.12, "b": 0.116, "c": 0.102}}}, "ground_state": {"method": "r²SCAN+U", "program": "dft", "energy_above_hull_meV_per_atom": 9, "magnetic_order": "antiferromagnetic"}, "notes_on_the_results": {"notes": ["The zone's boundary is listed only where a wave doubles the cell. The softest mode there has 62% of its kinetic energy on O, 16% on Fe and 14% on S. O moves furthest.", "The forces are those of its calculated antiferromagnetic order at 0 K."]}, "run_times": {"this_property": ["r²SCAN+U single point, 232 runs (spin-polarised): from 33 s (32 atoms, 48 k-points) to 3.0 min (64 atoms, 24 k-points) on 16 vCPUs, summing to 5.9 h.", "PBEsol+U single point, 3 runs (32 atoms, spin-polarised): from 9 s (30 k-points) to 24 s (120 k-points) on 16 vCPUs (AMD EPYC), summing to 46 s.", "PBEsol+U search for the lowest filling of the orbitals (32 atoms, 8 k-points, spin-polarised, light settings): 87 s on 4 vCPUs (AMD EPYC).", "PBEsol+U relaxation (32 atoms, 30 k-points, spin-polarised, 6 steps): 19 s on 16 vCPUs (AMD EPYC).", "PBEsol+U single point with band energies, 2 runs (32 atoms, 120 k-points, spin-polarised): 49 s (bands at 76 k-points) and 55 s (bands at 116 k-points) on 16 vCPUs (AMD EPYC).", "PBEsol+U DFPT permittivity and Born charges with their ground state (32 atoms, 30 k-points, further k-points of its own for the field's response, spin-polarised): 2.7 min on 16 vCPUs (AMD EPYC).", "phonopy, phonon spectrum and thermal properties from given force constants (16 atoms): 8 s on 4 vCPUs (AMD EPYC).", "phonopy, phonon density of states from given force constants (16 atoms): 4 s on 4 vCPUs (AMD EPYC).", "phonopy, phonon dispersion from given force constants (16 atoms): 2 s on 4 vCPUs (AMD EPYC).", "Together these used 97 vCPU-hours."]}}